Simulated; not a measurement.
{"formula": "Ac2MgHfS6", "space_group": "P2_1/c", "property": "Bader charges", "method": {"name": "r²SCAN, with Bader's analysis of the density", "program": "our DFT code", "known_error": "In our tests on over 100 crystals, our DFT code's and VASP's mean charges of an element differed by 0.01 e in the median, and by about 0.3 e at most, in perchlorates, where our DFT code's match a calculation with all the electrons."}, "notes": ["A Bader charge is not an oxidation state: in a salt it's usually smaller, and in an alloy it also counts how the atoms share the space.", "Our own script averages the atoms' charges, and gives any maximum of the density on a bond between two like atoms of a non-metal or metalloid to those atoms.", "The values leave out spin–orbit coupling.", "The remaining notes are on the crystal's structure and ground state.", "The gap in r²SCAN is typically 20 to 30% too narrow, by our tests."], "values": {"mean_charges_e": {"Mg": 1.71, "Ac": 2.13, "Hf": 2.26, "S": -1.37}, "mean_basin_volumes_Å3": {"Mg": 5.6, "Ac": 24.1, "Hf": 12.1, "S": 28.6}}, "structure": {"cell": {"a": 6.728, "b": 7.266, "c": 11.789, "beta": 124.45}, "sites": [["Mg", "2a", 0, 0, 0], ["Ac", "4e", 0.2228, 0.0859, 0.7489], ["Hf", "2d", 0.5, 0, 0.5], ["S", "4e", 0.1429, 0.1895, 0.4509], ["S", "4e", 0.2653, 0.6982, 0.4505], ["S", "4e", 0.3483, 0.0201, 0.2503]], "relaxed_in": "r²SCAN", "starting_structure": "a calculated one from the Alexandria database"}, "ground_state": {"method": "r²SCAN", "program": "our DFT code", "energy_above_hull_meV_per_atom": 0, "magnetic_order": "none"}, "run_times": {"this_property": ["Our DFT code, r²SCAN single point with Bader charges (20 atoms, 90 k-points): 33 s on 16 vCPUs (Intel Xeon)."]}}